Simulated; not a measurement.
{"formula": "NaLiCdTe2", "space_group": "P3m1", "property": "Bader charges", "method": {"name": "r²SCAN+rVV10, with Bader's analysis of the density", "program": "our DFT code", "known_error": "In our tests on over 100 crystals, our DFT code's and VASP's mean charges of an element differed by 0.01 e in the median, and by about 0.3 e at most, in perchlorates, where our DFT code's match a calculation with all the electrons."}, "notes": ["Sites are numbered by element in the order of the structure's list, and are given only where an element's atoms differ by 0.05 e or more.", "A Bader charge is not an oxidation state: in a salt it's usually smaller, and in an alloy it also counts how the atoms share the space.", "Our own script averages the atoms' charges, and gives any maximum of the density on a bond between two like atoms of a non-metal or metalloid to those atoms.", "The values leave out spin–orbit coupling.", "The remaining notes are on the crystal's structure and ground state.", "The gap in r²SCAN+rVV10 is typically 20 to 30% too narrow, by our tests.", "With spin–orbit coupling a gap in r²SCAN+rVV10 is usually too narrow, so it needn't be nearer the real one than the gap without."], "structure": {"cell": {"a": 4.604, "c": 7.642}, "sites": [["Na", "1a", 0, 0, 0], ["Li", "1b", "1/3", "2/3", 0.3257], ["Cd", "1c", "2/3", "1/3", 0.586], ["Te", "1b", "1/3", "2/3", 0.7292], ["Te", "1c", "2/3", "1/3", 0.2213]], "relaxed_in": "r²SCAN+rVV10", "starting_structure": "a calculated one, made by putting other elements into a structure from the Materials Project or the Crystallography Open Database and relaxing it with the learned potential PET-OMat"}, "values": {"mean_charges_e": {"Na": 0.85, "Li": 0.88, "Cd": 0.55, "Te": -1.14}, "charges_of_unlike_sites_e": {"Te1": -0.93, "Te2": -1.35}, "mean_basin_volumes_Å3": {"Na": 10.3, "Li": 4.1, "Cd": 24.1, "Te": 50.9}}, "ground_state": {"method": "r²SCAN+rVV10", "program": "our DFT code", "energy_above_hull_meV_per_atom": 0, "magnetic_order": "none"}, "run_times": {"this_property": ["Our DFT code, r²SCAN+rVV10 single point with Bader charges (5 atoms, 320 k-points): 26 s on 4 vCPUs (Intel Xeon)."]}}